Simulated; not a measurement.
{"material": "CoAl(110) on TaN-ended TaN(11−21) (ε-TaN structure)", "family": "metal films on conducting carbides and nitrides", "design": {"metal": "CoAl(110)", "substrate": "epsilon-TaN(11-21):TaN"}, "interface": "CoAl(110) on TaN-ended TaN(11−21) (ε-TaN structure)", "metal_structure": "caesium chloride", "model": "A clean film on a clean face, at 0 K. It is strained to a common cell with at least six of its atoms to a layer, and never to a smaller one or a multiple of that, even where the two lattices match, so it usually meets the face at many different sites. The work of adhesion is the work to part them, or twice the metal's surface energy if that is less. The contact angle follows from it by the Young–Dupré equation.", "method": "r²SCAN+rVV10 with PAW at 450 eV, in the DFT code. The learned potential PET-MAD searched for the face's reconstruction and the film's placing, and DFT relaxed the lowest that it found, with the ceramic's lower half held and the film's outer layers rigid. There is no dipole correction. Each material's crystal and surface energy, and an insulator's band edges, were calculated once beforehand, and aren't among this design's timed runs.", "check_against_measurements": {"summary": "The work of adhesion was compared with published wetting, mostly read at second hand (Samsonov 1980, Xiao 1996, Nicholas 1998, Frage 2002, and others). Nearly all is of liquid drops, whose works were divided by 0.78, the median ratio of the liquids' measured tensions to the calculated surface energies. Only six pairs on these crystals were scored, too few for a verdict. Changes between Ag, Cu, Co and Ni on TiN were 0.89 J/m² off, against 1.68 for predicting none. The one change of substrate was 2.7 J/m² off, against a single doubtful angle for Co on ZrN, so the least change is supported only for a change of metal. On TiN and TiC, Ag, Cu, Co and Sn came out 0.5 to 1.2 J/m² too high. Pairs that reacted in the laboratory or were disputed were left out, though some are allowed here, such as Co on TiC. The angle was not scored, and the height is unchecked. Those six are all on the rock salt structure. Two that were found later, Cu on Mo₂C and Ag on Ti₂SnC, were missed by 0.1 and 0.2 J/m². The second was calculated to wet fully, so its value is just twice silver's surface energy. The other structures are unchecked, as are films of Sb, Bi and compounds.", "properties": {"work of adhesion": {"bar": "missed, with an error in a change of 1.30 J/m² where at most 0.45 was allowed, on 4 independent changes where 8 were needed", "least_change_taken_as_resolved": "1.5 J/m²"}}}, "warnings": ["This face's ending names its highest atoms, or an ionic crystal's highest cation, which needn't make up its whole outer plane.", "The film is perfectly ordered, and none of its elements is let gather at a face. Its contact angle is only formal."], "work_of_adhesion_J_per_m2": 3.25, "work_to_part_J_per_m2": 3.25, "work_to_part_before_sides_relax_J_per_m2": 3.83, "work_to_part_by_PET_MAD_J_per_m2": 2.77, "given_back_as_sides_relax_J_per_m2": {"film": 0.19, "ceramic": 0.4}, "contact_angle_degrees": 77, "metal_surface_energy_J_per_m2": 2.67, "ceramic_surface_energy_mean_of_both_faces_J_per_m2": 3.29, "first_layer_above_highest_ceramic_atom_angstrom": 2.02, "first_layer_to_nearest_ceramic_atom": {"Al–Ta": {"least_angstrom": 2.8, "mean_angstrom": 2.91, "film_atoms": 6, "film_atoms_near_the_least": 6, "near_means_within_angstrom": 0.35}, "Al–N": {"least_angstrom": 2.08, "mean_angstrom": 2.4, "film_atoms": 6, "film_atoms_near_the_least": 3, "near_means_within_angstrom": 0.35}, "Co–Ta": {"least_angstrom": 2.31, "mean_angstrom": 2.6, "film_atoms": 6, "film_atoms_near_the_least": 5, "near_means_within_angstrom": 0.35}, "Co–N": {"least_angstrom": 2.99, "mean_angstrom": 3.19, "film_atoms": 6, "film_atoms_near_the_least": 5, "near_means_within_angstrom": 0.35}}, "in_the_top_angstrom_of_a_cell_of_the_bare_face": "3 N and 3 Ta", "area_angstrom2": 70.0, "film_principal_strains": [0.0632, -0.0227], "angle_as_laid_between_film_shortest_in_plane_bond_and_face_shortest_repeat_degrees": 11.5, "k_mesh": [3, 3, 1], "crystals": ["TaN is indexed in P-62m, with a = 5.189 Å, c = 2.904 Å, as DFT relaxed it. It started from the Crystallography Open Database's entry 2106407, which PET-MAD relaxed first.", "CoAl is indexed in Pm-3m, with a = 2.818 Å, as DFT relaxed it. It started from the Materials Project's entry mp-284, which PET-MAD relaxed first."], "structure_relaxed_by_PET_MAD": {"cell_angstrom": [[5.101, 5.886, 0.0], [-6.792, 5.886, 0.0], [0.0, 0.0, 28.039]], "elements": ["Ta", "Ta", "N", "N", "N", "N", "N", "N", "Ta", "Ta", "Ta", "Ta", "Ta", "Ta", "N", "N", "N", "N", "N", "N", "Ta", "Ta", "Ta", "Ta", "Ta", "Ta", "N", "N", "N", "N", "N", "N", "Ta", "Ta", "Ta", "Ta", "Ta", "Ta", "N", "N", "N", "N", "N", "N", "Ta", "Ta", "Ta", "Ta", "Ta", "Ta", "N", "N", "N", "N", "N", "N", "Ta", "Ta", "Ta", "Ta", "Al", "Al", "Al", "Al", "Al", "Al", "Co", "Co", "Co", "Co", "Co", "Co", "Al", "Al", "Al", "Al", "Al", "Al", "Co", "Co", "Co", "Co", "Co", "Co", "Al", "Al", "Al", "Al", "Al", "Al", "Co", "Co", "Co", "Co", "Co", "Co", "Al", "Al", "Al", "Al", "Al", "Al", "Co", "Co", "Co", "Co", "Co", "Co"], "positions_angstrom": [[-2.614, 10.348, 6.257], [-1.768, 4.462, 6.257], [1.261, 1.68, 6.33], [0.416, 7.566, 6.33], [-1.729, 2.735, 5.5], [-2.574, 8.621, 5.5], [-3.124, 5.948, 6.574], [2.823, 5.948, 6.574], [-1.584, 7.543, 6.729], [-0.738, 1.657, 6.729], [0.792, 5.702, 6.825], [-5.154, 5.702, 6.825], [2.24, 2.652, 7.735], [1.394, 8.538, 7.735], [-1.734, 11.696, 8.11], [-0.888, 5.81, 8.11], [-2.775, 7.854, 8.535], [-1.929, 1.968, 8.535], [1.384, 4.321, 8.486], [-4.562, 4.321, 8.486], [-1.524, 9.669, 8.735], [-0.678, 3.783, 8.735], [3.004, 5.746, 8.731], [-2.943, 5.746, 8.731], [0.846, 0.976, 9.685], [0.0, 6.862, 9.685], [3.681, 4.252, 10.178], [-2.29, 4.227, 10.142], [-4.173, 6.242, 10.43], [1.749, 6.244, 10.453], [-0.012, 2.631, 10.437], [-0.854, 8.491, 10.461], [1.584, 4.097, 10.672], [-4.364, 4.066, 10.662], [-2.959, 8.029, 10.677], [-2.145, 2.141, 10.668], [-2.224, 11.16, 11.725], [-1.422, 5.221, 11.676], [-4.522, 8.503, 12.138], [1.421, 8.501, 12.174], [0.365, 4.581, 12.371], [-0.444, 10.392, 12.34], [-2.307, 6.892, 12.375], [3.559, 6.925, 12.346], [0.133, 2.429, 12.558], [-0.689, 8.293, 12.632], [-4.405, 6.362, 12.557], [1.519, 6.382, 12.632], [-3.675, 9.483, 13.728], [-2.812, 3.616, 13.759], [0.657, 0.758, 13.656], [-0.067, 6.786, 14.135], [-1.868, 8.818, 14.343], [-0.947, 2.883, 14.311], [2.2, 5.29, 14.343], [-3.803, 5.356, 14.308], [0.111, 4.671, 14.558], [-0.71, 10.6, 14.473], [-2.188, 6.661, 14.558], [3.802, 6.688, 14.473], [2.84, 10.137, 16.653], [5.414, 13.104, 16.129], [0.644, 12.077, 16.537], [3.093, 14.943, 16.424], [-1.72, 14.125, 16.534], [0.769, 16.956, 16.423], [3.031, 12.554, 16.877], [0.416, 9.615, 16.671], [0.692, 14.522, 16.572], [-1.841, 11.597, 16.613], [-1.583, 16.554, 16.877], [-4.121, 13.547, 16.672], [4.114, 11.606, 18.713], [1.541, 8.639, 18.604], [1.794, 13.602, 18.6], [-0.711, 10.604, 18.581], [-0.374, 15.481, 18.601], [-2.986, 12.575, 18.582], [1.686, 11.103, 18.612], [4.252, 14.058, 18.564], [-0.582, 13.049, 18.575], [1.994, 16.022, 18.548], [-2.831, 15.018, 18.612], [-0.27, 17.977, 18.565], [2.83, 10.124, 20.547], [5.38, 13.067, 20.547], [0.566, 12.086, 20.547], [3.116, 15.029, 20.547], [-1.698, 14.048, 20.547], [0.852, 16.991, 20.547], [2.973, 12.576, 20.547], [0.422, 9.633, 20.547], [0.709, 14.538, 20.547], [-1.842, 11.595, 20.547], [-1.555, 16.5, 20.547], [-4.106, 13.557, 20.547], [4.105, 11.595, 22.539], [1.554, 8.652, 22.539], [1.841, 13.557, 22.539], [-0.71, 10.614, 22.539], [-0.423, 15.519, 22.539], [-2.974, 12.576, 22.539], [1.698, 11.105, 22.539], [4.248, 14.048, 22.539], [-0.566, 13.067, 22.539], [1.984, 16.01, 22.539], [-2.83, 15.029, 22.539], [-0.28, 17.972, 22.539]]}, "structure_relaxed_by_DFT": {"cell_angstrom": [[5.101, 5.886, 0.0], [-6.792, 5.886, 0.0], [0.0, 0.0, 28.039]], "elements": ["Ta", "Ta", "N", "N", "N", "N", "N", "N", "Ta", "Ta", "Ta", "Ta", "Ta", "Ta", "N", "N", "N", "N", "N", "N", "Ta", "Ta", "Ta", "Ta", "Ta", "Ta", "N", "N", "N", "N", "N", "N", "Ta", "Ta", "Ta", "Ta", "Ta", "Ta", "N", "N", "N", "N", "N", "N", "Ta", "Ta", "Ta", "Ta", "Ta", "Ta", "N", "N", "N", "N", "N", "N", "Ta", "Ta", "Ta", "Ta", "Al", "Al", "Al", "Al", "Al", "Al", "Co", "Co", "Co", "Co", "Co", "Co", "Al", "Al", "Al", "Al", "Al", "Al", "Co", "Co", "Co", "Co", "Co", "Co", "Al", "Al", "Al", "Al", "Al", "Al", "Co", "Co", "Co", "Co", "Co", "Co", "Al", "Al", "Al", "Al", "Al", "Al", "Co", "Co", "Co", "Co", "Co", "Co"], "positions_angstrom": [[-2.614, 10.348, 6.257], [-1.768, 4.462, 6.257], [1.261, 1.68, 6.33], [0.416, 7.566, 6.33], [-1.729, 2.735, 5.5], [-2.574, 8.621, 5.5], [-3.124, 5.948, 6.574], [2.823, 5.948, 6.574], [-1.584, 7.543, 6.729], [-0.738, 1.657, 6.729], [0.792, 5.702, 6.825], [-5.154, 5.702, 6.825], [2.24, 2.652, 7.735], [1.394, 8.538, 7.735], [-1.734, 11.696, 8.11], [-0.888, 5.81, 8.11], [-2.775, 7.854, 8.535], [-1.929, 1.968, 8.535], [1.384, 4.321, 8.486], [-4.562, 4.321, 8.486], [-1.524, 9.669, 8.735], [-0.678, 3.783, 8.735], [3.004, 5.746, 8.731], [-2.943, 5.746, 8.731], [0.846, 0.976, 9.685], [0.0, 6.862, 9.685], [3.654, 4.221, 10.115], [-2.297, 4.217, 10.117], [-4.173, 6.232, 10.439], [1.762, 6.238, 10.457], [-0.022, 2.627, 10.454], [-0.858, 8.501, 10.473], [1.574, 4.09, 10.661], [-4.374, 4.073, 10.665], [-2.969, 8.016, 10.667], [-2.14, 2.128, 10.67], [-2.253, 11.117, 11.647], [-1.415, 5.222, 11.646], [-4.539, 8.478, 12.107], [1.409, 8.481, 12.158], [0.379, 4.586, 12.349], [-0.467, 10.436, 12.335], [-2.299, 6.909, 12.35], [3.611, 6.904, 12.335], [0.14, 2.436, 12.572], [-0.699, 8.311, 12.618], [-4.395, 6.368, 12.57], [1.54, 6.373, 12.615], [-3.666, 9.489, 13.687], [-2.814, 3.606, 13.719], [0.745, 0.857, 13.787], [-0.05, 6.802, 14.091], [-1.838, 8.857, 14.322], [-0.937, 2.917, 14.289], [2.236, 5.322, 14.318], [-3.768, 5.364, 14.282], [0.166, 4.686, 14.545], [-0.68, 10.647, 14.48], [-2.178, 6.712, 14.543], [3.842, 6.726, 14.476], [2.874, 10.175, 16.639], [5.434, 13.132, 16.091], [0.681, 12.124, 16.572], [3.119, 14.984, 16.41], [-1.683, 14.172, 16.566], [0.806, 16.991, 16.411], [3.069, 12.585, 16.851], [0.465, 9.635, 16.65], [0.727, 14.566, 16.573], [-1.798, 11.647, 16.576], [-1.561, 16.6, 16.852], [-4.114, 13.601, 16.652], [4.135, 11.632, 18.702], [1.564, 8.665, 18.597], [1.82, 13.628, 18.587], [-0.689, 10.624, 18.565], [-0.353, 15.51, 18.588], [-2.969, 12.6, 18.565], [1.711, 11.131, 18.613], [4.266, 14.085, 18.564], [-0.566, 13.07, 18.567], [2.013, 16.045, 18.542], [-2.807, 15.048, 18.613], [-0.248, 17.997, 18.565], [2.849, 10.148, 20.543], [5.399, 13.091, 20.543], [0.585, 12.11, 20.543], [3.135, 15.053, 20.543], [-1.679, 14.072, 20.543], [0.871, 17.015, 20.543], [2.992, 12.6, 20.543], [0.442, 9.657, 20.543], [0.728, 14.562, 20.543], [-1.822, 11.619, 20.543], [-1.536, 16.524, 20.543], [-4.086, 13.581, 20.543], [4.124, 11.619, 22.535], [1.574, 8.676, 22.535], [1.86, 13.581, 22.535], [-0.69, 10.638, 22.535], [-0.404, 15.543, 22.535], [-2.954, 12.6, 22.535], [1.717, 11.129, 22.535], [4.267, 14.072, 22.535], [-0.547, 13.091, 22.535], [2.003, 16.034, 22.535], [-2.811, 15.053, 22.535], [-0.261, 17.996, 22.535]]}, "run_times": ["search of a film's placings with PET-MAD (108 atoms): 111 s on 16 vCPUs (AMD EPYC).", "r²SCAN+rVV10 relaxation of a slab, 5 runs (48 to 108 atoms): 23 to 498 s each on 16 vCPUs (AMD EPYC, Intel Xeon)."]}